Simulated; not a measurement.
{"formula": "K2TlSc3F12", "space_group": "R-3m", "property": "spin–orbit splittings at the band edges", "method": {"name": "r²SCAN with spin–orbit coupling", "program": "dft", "known_error": "In our tests on 11 semiconductors with no atom heavier than tellurium, r²SCAN's split-off energies were typically 5% under the measured ones (in Carrier and Wei, arXiv:cond-mat/0403409), while its gaps are usually too narrow, and its spin splittings have had only one test against measurement (Sakano et al., arXiv:1205.3005)."}, "notes": ["The bands, and so the gap, were made self-consistent with spin–orbit coupling, with no atom moved.", "The crystal has an inversion, which with time reversal keeps every level twofold, so no band's spins are split.", "Coordinates of k are in the reciprocal axes of the conventional cell.", "The remaining notes are on the crystal's structure and ground state.", "The gap of a halide in r²SCAN is typically 25 to 35% too narrow, by our tests."], "values": {"r²SCAN_gap_without_the_coupling_eV": 5.5, "r²SCAN_gap_with_the_coupling_eV": 5.46, "valence_top_at": "zone-boundary point k = (0, 0.5, 1)", "conduction_bottom_at": "zone-boundary point k = (0, 0, 1.5)", "valence_spin_splitting_meV": 0, "valence_spin_splitting_coefficient_α_eV_Å": 0, "conduction_spin_splitting_meV": 0, "conduction_spin_splitting_coefficient_α_eV_Å": 0}, "structure": {"cell": {"a": 7.781, "c": 18.424}, "sites": [["K", "6c", 0, 0, 0.3652], ["Tl", "3a", 0, 0, 0], ["Sc", "9d", 0.5, 0, 0.5], ["F", "18h", 0.1248, 0.8752, 0.1505], ["F", "18h", 0.1413, 0.8587, 0.7283]], "relaxed_in": "r²SCAN", "starting_structure": "a calculated one from the Alexandria database"}, "ground_state": {"method": "r²SCAN", "program": "dft", "energy_above_hull_meV_per_atom": 50, "magnetic_order": "none"}, "notes_on_the_results": {"notes": ["Without the coupling, neither edge is a threefold level that lies clear of the other bands, so no split-off energy is given."]}, "run_times": {"this_property": ["r²SCAN+SOC single point with band energies (18 atoms, 3×3×3 k-mesh, with a search for the band edges over many further k-points): 6 s on 16 vCPUs (AMD EPYC)."]}}